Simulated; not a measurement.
{"formula": "K3Na2LiI6", "space_group": "C2/m", "property": "orbital make-up of the electronic states", "method": {"name": "r²SCAN+rVV10, with Löwdin's projections of the states", "program": "our DFT code", "known_error": "In our tests on 61 crystals, our DFT code and VASP agreed within 0.05 eV on a centre and 1 point on a share nine times in ten, but another choice of orbitals often changes a share by 10 to 60% of itself, and typically moves a centre by 0.1 eV, or by 0.3 for an early metal's d and 0.7 for a metal's p."}, "notes": ["Our DFT code projects the states on free atoms' orbitals, made orthogonal by Löwdin's method, and our own script averages over energy, so counts and shares are approximate.", "A shell's centre is the mean energy of the middle 80% of its filled states, over all its element's atoms, and its marks are the means around their 10% and 90% points. Its count includes its share of the bonds, so a formally empty shell has one too.", "Energies are from the valence-band top, and states are counted down to −17 eV. A shell may have gaps between its marks, so its centre is a mean and needn't be a level. Weight in a distant band can pull a mark far out, and the centre too.", "The shares of the highest filled and the lowest empty state are means over any states that are degenerate with them. Those within 0.3 eV can differ, since a flatter band nearby can outweigh that state.", "These states are calculated without spin–orbit coupling, which would split I 5p.", "The remaining notes are on the crystal's structure and ground state.", "The gap of a halide in r²SCAN+rVV10 is typically 25 to 35% too narrow, by our tests.", "With spin–orbit coupling a gap in r²SCAN+rVV10 is usually too narrow, so it needn't be nearer the real one than the gap without."], "caution": "Some of these results are doubtful; see the notes after them.", "values": {"filled_shells": {"K 3p": {"electrons_per_atom": 6.0, "centre_eV": -12.45, "lower_mark_eV": -12.5, "upper_mark_eV": -12.3}, "I 5p": {"electrons_per_atom": 5.7, "centre_eV": -0.83, "lower_mark_eV": -1.7, "upper_mark_eV": -0.2}}, "shares_within_0.3_eV_of_the_valence_band_top_percent": {"I 5p": 99, "the rest": 1}, "shares_within_0.3_eV_of_the_conduction_band_bottom_percent": {"I 5p": 3, "the rest": 97}, "shares_of_the_highest_filled_state_percent": {"I 5p": 99, "the rest": 1}, "shares_of_the_lowest_empty_state_percent": {"the rest": 100}}, "structure": {"cell": {"a": 8.061, "b": 13.951, "c": 8.239, "beta": 109.05}, "sites": [["K", "2a", 0, 0, 0], ["K", "4g", 0, 0.3298, 0], ["Na", "4h", 0, 0.1656, 0.5], ["Li", "2d", 0, 0.5, 0.5], ["I", "4i", 0.2505, 0, 0.7224], ["I", "8j", 0.2348, 0.3382, 0.7194]], "relaxed_in": "r²SCAN+rVV10", "starting_structure": "a calculated one from the Alexandria database"}, "ground_state": {"method": "r²SCAN+rVV10", "program": "our DFT code", "energy_above_hull_meV_per_atom": 19, "magnetic_order": "none"}, "notes_on_the_results": {"notes": ["The highest energy at which K 3p holds most of the states is −12.38 eV, and the next band begins 1.15 eV above that.", "The rest of the states lies in shells that aren't named, such as most elements' outer s, or in no orbital, as between the atoms. At the conduction-band bottom it is so large that the named shells are a poor description. Most metals' empty p shells aren't projected on, so their neighbours' counts and shares take in part of that weight."]}, "run_times": {"this_property": ["Our DFT code, r²SCAN+rVV10 single point with density of states (12 atoms, 4×4×4 k-mesh, 567-point k-mesh for the density of states): 85 s on 16 vCPUs (Intel Xeon)."]}}